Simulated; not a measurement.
{"formula": "RbLuBeF6", "space_group": "P2_1/m", "property": "Bader charges", "method": {"name": "r²SCAN, with Bader's analysis of the density", "program": "our DFT code", "known_error": "In our tests on over 100 crystals, our DFT code's and VASP's mean charges of an element differed by 0.01 e in the median, and by about 0.3 e at most, in perchlorates, where our DFT code's match a calculation with all the electrons."}, "notes": ["Sites are numbered by element in the order of the structure's list, and are given only where an element's atoms differ by 0.05 e or more.", "A Bader charge is not an oxidation state: in a salt it's usually smaller, and in an alloy it also counts how the atoms share the space.", "Our own script averages the atoms' charges, and gives any maximum of the density on a bond between two like atoms of a non-metal or metalloid to those atoms.", "The remaining notes are on the crystal's structure and ground state.", "r²SCAN puts Lu's filled 4f levels above fluorine's 2p band, so a fluoride's gap can be too narrow in r²SCAN. In our tests two Lu fluorides' gaps lay 1.2 to 1.3 eV under those with Y in place of Lu, against 0.2 to 0.3 in HSE06.", "The gap of a halide in r²SCAN is typically 25 to 35% too narrow, by our tests."], "values": {"mean_charges_e": {"Rb": 0.92, "Lu": 2.39, "Be": 1.78, "F": -0.85}, "charges_of_unlike_sites_e": {"F1": -0.87, "F2": -0.87, "F3": -0.87, "F4": -0.81}, "mean_basin_volumes_Å3": {"Rb": 23.7, "Lu": 11.1, "Be": 1.3, "F": 13.9}}, "structure": {"cell": {"a": 6.404, "b": 5.753, "c": 7.11, "beta": 113.95}, "sites": [["Rb", "2e", 0.083, 0.25, 0.216], ["Lu", "2e", 0.3927, 0.25, 0.8224], ["Be", "2e", 0.7683, 0.25, 0.5358], ["F", "2e", 0.573, 0.25, 0.6083], ["F", "2e", 0.9999, 0.25, 0.7288], ["F", "4f", 0.2428, 0.5329, 0.5974], ["F", "4f", 0.3237, 0.5012, 0.0291]], "relaxed_in": "r²SCAN", "starting_structure": "a calculated one from the Materials Project"}, "ground_state": {"method": "r²SCAN", "program": "our DFT code", "energy_above_hull_meV_per_atom": 0, "magnetic_order": "none"}, "run_times": {"this_property": ["Our DFT code, r²SCAN single point with Bader charges (18 atoms, 160 k-points): 13 s on 16 vCPUs (Intel Xeon)."]}}